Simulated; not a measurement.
{"formula": "Cs2Zn4V4O15", "space_group": "C2/c", "property": "band gap", "method": {"name": "HSE06, without phonons or spin–orbit coupling, but for the values that name the coupling", "program": "dft"}, "notes": ["Coordinates of k are in the reciprocal axes of the conventional cell."], "values": {"band_gap_eV": 4.9, "gap_type": "direct", "valence_top_at": "zone-boundary point k = (0.5, 0.5, −0.5)", "conduction_bottom_at": "zone-boundary point k = (0.5, 0.5, −0.5)", "least_direct_gap_eV": 4.9, "band_gap_with_spin_orbit_eV": 4.9}, "structure": {"cell": {"a": 15.866, "b": 5.333, "c": 21, "beta": 103.03}, "sites": [["Cs", "8f", 0.1284, 0.2401, 0.1778], ["Zn", "8f", 0.0786, 0.2115, 0.9563], ["Zn", "8f", 0.1607, 0.2785, 0.3918], ["V", "8f", 0.0962, 0.23, 0.8067], ["V", "8f", 0.1298, 0.2659, 0.5433], ["O", "4e", 0, 0.6718, 0.25], ["O", "8f", 0.0436, 0.15, 0.5691], ["O", "8f", 0.093, 0.0821, 0.3205], ["O", "8f", 0.1084, 0.3885, 0.8819], ["O", "8f", 0.119, 0.4214, 0.0306], ["O", "8f", 0.1356, 0.1162, 0.4693], ["O", "8f", 0.177, 0.2959, 0.774], ["O", "8f", 0.2185, 0.2057, 0.6035]], "relaxed_in": "r²SCAN", "starting_structure": "a measured one from the Crystallography Open Database"}, "ground_state": {"method": "r²SCAN", "program": "dft", "energy_above_hull_meV_per_atom": 0, "band_gap_eV": 3.59, "magnetic_order": "none"}, "notes_on_the_results": {"notes": ["The valence bands are as high at the zone-boundary point k = (0.5, 0.5, 0), to within 0.01 eV.", "The conduction bands are as low at Γ, to within 0.01 eV.", "Spin–orbit coupling doesn't change the gap in r²SCAN on this structure, and so is taken not to change HSE06's."], "on_the_method": {"known_error": "In our tests on 35 oxides of early transition metals to which it gave over 4 eV, HSE06's gap was always wider than the measured one, mostly an edge of absorption, by 1.0 eV on average."}}, "run_times": {"this_property": ["HSE06 single point with band energies (50 atoms, 12 k-points, bands at 5 k-points): 53 s on 32 vCPUs (AMD EPYC).", "r²SCAN+SOC single point with band energies (50 atoms, 12 k-points, with a search for the band edges over many further k-points): 49 s on 16 vCPUs (AMD EPYC).", "Together these used 41 vCPU-minutes.", "Of these, the runs added for a study of the band edges with spin–orbit coupling (methods run: r²SCAN+SOC) used 13 vCPU-minutes.", "A calculation may also rest on runs that weren't added for it."]}}